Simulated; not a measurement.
{"formula": "YHf2Fe9", "space_group": "R-3m", "property": "magnetocrystalline anisotropy and orbital moments", "method": {"name": "r²SCAN with spin–orbit coupling, in the projected form, by second variation, summed by tetrahedra, without the spins' canting", "program": "dft", "known_error": "On 20 ferromagnetic metals in our tests, given their measured structures and orders, it had the measured easy direction for 16 and the anisotropy constant within a factor of two for 10, but another order can reverse its sign. r²SCAN has no unique form for spins that can tilt. On 60 random magnets with small cells, in the DFT code but with smearing, older PAW data and coarser k-meshes, the spin–orbit part in its multicollinear form, which we trust less, differed from the projected form's by a median of 21%, and had the other sign for 6."}, "notes": ["The anisotropy is for 0 K, and includes the dipolar energy. We haven't tested the orbital moments against measurements.", "An element's sites are numbered as they come in the structure.", "The remaining notes are on the crystal's structure and ground state.", "r²SCAN puts the magnetic metals Cr, Fe and Co too low in energy beside many of their compounds, so one that has been made can seem unstable, most of all where that element is among its competing phases.", "r²SCAN can give a metal moments that are too large, or that the real one lacks, and can choose the wrong order."], "caution": "Some of these results are doubtful; see the notes after them.", "structure": {"cell": {"a": 5.011, "c": 23.943}, "sites": [["Y", "3a", 0, 0, 0], ["Hf", "6c", 0, 0, 0.1432], ["Fe", "3b", 0, 0, 0.5], ["Fe", "6c", 0, 0, 0.333], ["Fe", "18h", 0.1656, 0.8344, 0.2487]], "relaxed_in": "r²SCAN", "starting_structure": "a calculated one from the Alexandria database"}, "values": {"anisotropy_constant_MJ_per_m3": -0.17, "anisotropy_energy_meV_per_magnetic_atom": -0.021, "easy_plane_at_right_angles_to": "c", "direction_is_clear_of_the_k_point_error": true, "field_that_turns_it_out_of_the_plane_T": 0.35, "spin_magnetisation_T": 1.23, "orbital_moments_μB": {"spins along c": {"Y": -0.003, "Hf": -0.059, "Fe1": 0.057, "Fe2": 0.04, "Fe3": 0.046}, "spins along a": {"Y": -0.007, "Hf": -0.05, "Fe1": 0.039, "Fe2": 0.044, "Fe3": 0.047}}}, "ground_state": {"method": "r²SCAN", "program": "dft", "energy_above_hull_meV_per_atom": 1, "magnetic_order": "ferrimagnetic"}, "notes_on_the_results": {"notes": ["Spin–orbit coupling is added to the collinear state by second variation. In r²SCAN the spin moments within atomic spheres are Y −0.34, Hf −0.64, Fe1 2.35, Fe2 2.69, Fe3 2.52 μB. The magnetic atoms are taken to be those of Fe1, Fe2 and Fe3.", "The spins lie in the plane at right angles to c. Along c they cost 0.0206 meV per magnetic atom more, so K = −0.171 MJ/m³, to within about 0.022 from the k-points and how they are summed.", "In meV per magnetic atom, the energy along a less that along c is made of −0.0328 from spin–orbit coupling in second variation with smearing, −0.0040 from removing the smearing and +0.0162 from the dipolar fields between the atoms (without a sample's shape). Half the change in each element's spin–orbit energy is Y −0.0250, Hf +0.0888, Fe −0.0923. That splits what two elements cause together equally between them, and would add up to the first part if second order were exact.", "Orbital moments are means over a site's atoms, projected on orthogonalised (Löwdin) atomic orbitals, in second variation, and positive where parallel to the atom's spin.", "As a magnet it has no easy axis, and so no magnetic hardness.", "The elements' parts nearly cancel, so second variation may be far off a self-consistent result.", "The dipolar part is summed over the spin density of the run without spin–orbit coupling. It leaves out each atom's field on itself, taking an atom to be all the points that lie nearest to it. With touching spheres as the atoms, it would be +0.0172 meV per magnetic atom, in place of +0.0162.", "In its projected form, r²SCAN sees the spin density only along the direction that is being tested, so a tilt of the spins away from that direction has no exchange field. Symmetry lets the spins cant when they lie along some of these directions. The projected form leaves out the energy of that canting, which can exceed the whole anisotropy, and reverse its sign.", "The finest k-mesh has 2,048 points. The directions' energies are summed on it by tetrahedra, which have no smearing but converge more slowly with the k-mesh. The density, the spin and orbital moments and the elements' shares have a Gaussian smearing of 0.1 eV. The PAW data and the cutoff, of 561 eV, are the defaults of the DFT code."]}, "run_times": {"this_property": ["r²SCAN single point (12 atoms, 256 k-points, spin-polarised): 45 s on 4 vCPUs (Intel Xeon).", "NumPy and SciPy, dipolar sum over the spin density: 11 s on 4 vCPUs (Intel Xeon).", "r²SCAN single point with force-theorem magnetic anisotropy, continued from the converged state (12 atoms, 256 k-points, 2,048-point k-mesh for the non-self-consistent bands, spin-polarised): 7.1 min on 4 vCPUs (Intel Xeon).", "Together these used 32 vCPU-minutes."]}}